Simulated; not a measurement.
{"formula": "Rh5Cu", "space_group": "Cm", "property": "plasma frequency and Fermi velocity", "method": {"name": "r²SCAN", "program": "The DFT code and BoltzTraP2 26.3.1", "known_error": "In our tests on 28 metals, its plasma frequencies missed the measured ones by 13% in the median and were mostly too high, most of all in the magnets Fe and FeSn, at 1.7 and 2.6 times the measured."}, "notes": ["BoltzTraP2 interpolated the bands from 1926 irreducible k-points. The sums over the Fermi surface are at 300 K, without spin–orbit coupling. The plasma frequency is Drude's, unscreened. All electrons are taken to have one mean free path λ, which isn't calculated. Correlations that make electrons heavier are left out.", "These are the figures of the magnetic order that is given, and can change much with that order."], "caution": "The crystal's structure or ground state is in some doubt; see the notes after the results.", "structure": {"cell": {"a": 9.768, "b": 2.695, "c": 6.374, "beta": 104.89}, "sites": [["Rh", "2a", 0, 0, 0], ["Rh", "2a", 0.0537, 0, 0.6074], ["Rh", "2a", 0.3306, 0, 0.6631], ["Rh", "2a", 0.6643, 0, 0.3314], ["Rh", "2a", 0.7221, 0, 0.9462], ["Cu", "2a", 0.3873, 0, 0.2778]], "relaxed_in": "r²SCAN", "starting_structure": "a calculated one from the Alexandria database"}, "values": {"plasma_frequency_eV": 4.32, "rms_fermi_velocity_1e5_m_per_s": 2.56, "resistivity_times_mean_free_path_1e-16_ohm_m2": 7.85, "lowest_plasma_frequency_eV": 3.21, "highest_plasma_frequency_eV": 5.59, "resistivity_times_mean_free_path_along_best_axis_1e-16_ohm_m2": 5.29, "resistivity_times_mean_free_path_along_worst_axis_1e-16_ohm_m2": 12.0, "spin_polarisation_of_current_percent": 3}, "ground_state": {"method": "r²SCAN", "program": "dft", "energy_above_hull_meV_per_atom": 65, "magnetic_order": "ferromagnetic", "kind_of_order_is_decided_in_this_method": false}, "notes_on_the_results": {"notes": ["The plasma frequency is 5.59 eV along b, 3.80 at 26° from [101] and 3.21 at 2° from [10−1], with a root mean square of 4.32.", "The resistivity times λ is 5.29 × 10⁻¹⁶ Ω m² along b, 9.12 at 22° from the normal to the ab plane and 12.0 at 7° from [10−1], with a harmonic mean of 7.85.", "The mean plasma frequency is 3.10 eV for the majority spin and 3.01 eV for the minority spin, which add in squares. In these sums the two spins have 0.83 and 0.64 states per eV and atom, with root-mean-square velocities of 2.44 and 2.71 × 10⁵ m/s. With one relaxation time, the current's spin polarisation is 3%, in favour of the majority spin.", "The remaining notes are on the crystal's structure and ground state.", "The magnetic order is undecided, since the lowest states are too close to rank with confidence. DFT often gives a metal weak moments that the real one lacks, so this one's may not be real.", "The ground state leaves out spin–orbit coupling, which is strong on Rh, and can change or remove the moments, and with them the order and any gap."]}, "run_times": {"this_property": ["r²SCAN single point with band energies, 9 runs (6 atoms, 1,152 k-points, spin-polarised): from 19 s to 2.8 min (both of those: bands at 320 k-points) on 16 vCPUs, summing to 11 min.", "BoltzTraP2, band interpolation and Boltzmann transport, 3 runs (6 atoms): from 10 s (20 bands, 262 irreducible k-points) to 28 s (20 bands, 1,926 irreducible k-points) on 4 vCPUs (AMD EPYC), summing to 52 s.", "Together these used 2.9 vCPU-hours."]}}